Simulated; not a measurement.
{"material": "amorphous Al₄₄Nb₂₉Hf₂₇ oxide", "family": "amorphous high-κ oxides", "design": {"base": "Al", "second": "Hf", "second_percent": 27, "third": "Nb", "third_percent": 29, "fourth": null, "fourth_percent": 0, "nitrogen": 0}, "nominal_atomic_percent": {"Al": 15.04, "Hf": 9.23, "Nb": 9.91, "O": 65.81}, "method": "The learned potential PET-MAD-S 1.6 cooled 6 melts of about 100 atoms (starting temperature 4100 to 4400 K) at 90 to 96 K/ps, with its pressure corrected to DFT's, to 45% of their starting temperature, and then to 300 K in a few ps. r²SCAN+rVV10 then relaxed each glass's atoms and volume at 0 K. Springs kept the hot anions from pairing. So fast a quench leaves more disorder than a real glass has, and the composition may really crystallise or unmix. VASP then calculated the cells in r²SCAN+rVV10 at one k-point, without spin. A cell counts as relaxed if no force is over 0.15 eV/Å. A learned potential proposes how the ions follow a strain or a field, and directions in which it slides are pinned. That can leave one cell's modulus a fifth too high. The moduli are Voigt's averages, an upper bound. Neighbours are counted within 1.32 times the cation's usual distance to its three nearest anions, and their means are over the cations. The mean bond length averages each kind of bond's median. The formation energy is from the elements' crystals and molecules, whose runs had their own cutoff and k-meshes, with no correction. The electrons' responses are plain r²SCAN's. The spectrum is of independent electrons on a finer mesh, with the empty bands raised by HSE06's shift. Tauc's line is fitted where α is 30,000 to 200,000 per cm, and no gap is given where it ends well below the cells' lowest transitions. The index is at 633 nm, from ε∞ in a finite field, with that spectrum's dispersion.", "check_against_measurements": {"summary": "Against measurements on dense films and bulk glasses of oxides and oxynitrides, this method's mean error, and its root-mean-square error in a change, were: density 1% low and 5% (45 cases); Young's modulus 18% low and 21% (29 cases); index 1% high and 3% (34 cases); dielectric constant κ 3% low and 37% (76 cases); Tauc gap 13% low and 23% (31 cases, and 1 with no value). Over amorphous materials of all sorts, they were 1% high and 2% for 50 bond lengths, and 1% high and 13% for 53 coordination numbers. No formation energy or thermal conductivity was compared.", "properties": {"density": {"bar": "met", "least_change_taken_as_resolved": "12%"}, "Young's modulus": {"bar": "missed, with an error in a change of 21% (23% among films), against a bar of 11% and 64% for predicting no change", "least_change_taken_as_resolved": "26%"}, "refractive index": {"bar": "missed, with an error in a change of 4.1% among films, against a bar of 3.5% and 19% for predicting no change", "least_change_taken_as_resolved": "7%"}, "dielectric constant κ": {"bar": "missed, with an error in a change of 37% (45% among films), against a bar of 15% and 90% for predicting no change", "least_change_taken_as_resolved": "57%"}, "Tauc gap": {"bar": "missed, with an error in a change of 23%, against a bar of 9% and 39% for predicting no change", "least_change_taken_as_resolved": "26%"}, "mean bond length": {"bar": "missed, with an error in a change of 2.7% among films, against a bar of 2% and 22% for predicting no change", "least_change_taken_as_resolved": "4%"}, "mean coordination number": {"bar": "missed, with an error in a change of 13% (15% among films), against a bar of 10% and 69% for predicting no change", "least_change_taken_as_resolved": "17%"}}}, "density_g_per_cm3": {"mean": 5.536, "standard_error": 0.071, "cells": 6}, "youngs_modulus_gpa": {"mean": 123.267, "standard_error": 5.069, "cells": 6}, "refractive_index": {"mean": 1.994, "standard_error": 0.014, "cells": 4}, "static_dielectric_constant": {"mean": 15.445, "standard_error": 0.806, "cells": 4}, "tauc_gap_ev": {"mean": 4.534, "standard_error": 0.099, "cells": 4}, "mean_coordination": {"mean": 5.468, "standard_error": 0.051, "cells": 6}, "mean_bond_length_angstrom": {"mean": 1.958, "standard_error": 0.004, "cells": 6}, "formation_energy_ev_per_atom": {"mean": -3.222, "standard_error": 0.006, "cells": 6}, "reuss_lower_bound_on_youngs_modulus_gpa": 104.335, "neighbours": {"Al": {"O": {"number": 4.656, "median_distance_angstrom": 1.809}}, "Hf": {"O": {"number": 6.455, "median_distance_angstrom": 2.111}}, "Nb": {"O": {"number": 5.783, "median_distance_angstrom": 1.981}}, "O": {"Al": {"number": 1.061, "median_distance_angstrom": 1.809}, "Hf": {"number": 0.899, "median_distance_angstrom": 2.111}, "Nb": {"number": 0.878, "median_distance_angstrom": 1.981}}}, "spectrum": {"note": "Near and below the gap it includes the defect states that so fast a quench leaves.", "photon_energy_ev": [3.5, 4.0, 4.5, 5.0, 5.5, 6.0, 6.5, 7.0, 7.5], "epsilon_2": [0.0, 0.0, 0.017, 0.368, 1.396, 2.477, 3.093, 3.421, 3.503]}, "notes_on_the_results": {"remarks": ["HSE06's highest filled and lowest empty levels at Γ, which may be a defect's, lie 4.11, 4.58, 4.43, 4.49 eV apart in the cells. It puts the six levels on each side of the gap 1.13 eV further apart, on average, than r²SCAN does.", "Tauc's line is fitted to the cells' mean r²SCAN spectrum of independent electrons, raised by that much, where α is 30,000 to 200,000 cm⁻¹. α first reaches 10,000 cm⁻¹ at 4.70 eV and 100,000 cm⁻¹ at 5.35 eV.", "The cells' own indices are 1.976, 1.990, 1.976, 2.034, and those cells' mean density is 5.539 g/cm³."]}, "run_times": ["melt and quench on the learned potential PET-MAD-S 1.6 (with VASP's single points, to correct its pressure), 6 runs (97 to 103 atoms): 3,632 to 4,290 s each on 4 vCPUs (Intel Xeon).", "r²SCAN+rVV10 relaxation in VASP, 6 runs (97 to 103 atoms): 368 to 668 s each on 16 vCPUs (AMD EPYC, Intel Xeon).", "r²SCAN response to a field in VASP, 4 runs (97 to 103 atoms): 1,096 to 1,608 s each on 16 vCPUs (AMD EPYC, Intel Xeon).", "r²SCAN+rVV10 force constants in VASP, 4 runs (97 to 103 atoms): 484 to 662 s each on 16 vCPUs (Intel Xeon).", "r²SCAN+rVV10 elastic constants in VASP, 6 runs (97 to 103 atoms): 621 to 1,535 s each on 16 vCPUs (AMD EPYC, Intel Xeon).", "HSE06 levels in VASP, 4 runs (97 to 103 atoms): 145 to 251 s each on 16 vCPUs (AMD EPYC, Intel Xeon).", "r²SCAN optical spectrum in VASP, 4 runs (97 to 103 atoms): 485 to 866 s each on 16 vCPUs (AMD EPYC, Intel Xeon)."]}